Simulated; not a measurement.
{"formula": "W6Mn7", "space_group": "R-3m", "property": "magnetic moments under pressure", "method": {"name": "r²SCAN, from cells of slightly less and more volume with the shape and atoms relaxed, at 0 K", "program": "dft", "known_error": "In our tests of r²SCAN on three strongly magnetic metals, the net moment's fall with pressure was within 12% of the measured one in two of them, but three times too small in YFe₂, and in 29 crystals whose d ln m/d ln V was 1 or more, another meta-GGA found no magnetic order in half, and typically differed by a factor of two in the rest."}, "notes": ["r²SCAN can give V, Cr or Mn moments that are too large, or that the real metal lacks, and may then make it far too soft. In one test, on ten metals in which a third or more of the atoms were of those elements and had at least 1 μB, three bulk moduli were 24 to 43% below the measured ones, and the rest within 18%.", "The values leave out spin–orbit coupling.", "The remaining notes are on the crystal's structure and ground state.", "r²SCAN can give a metal moments that are too large, or that the real one lacks, and can choose the wrong order."], "caution": "The crystal's structure or ground state is in some doubt; see the notes after the results.", "values": {"log_moment_slope_with_log_volume": 2.68, "hydrostatic_bulk_modulus_GPa": 184}, "structure": {"cell": {"a": 4.844, "c": 26.337}, "sites": [["W", "6c", 0, 0, 0.1635], ["W", "6c", 0, 0, 0.3518], ["W", "6c", 0, 0, 0.452], ["Mn", "3a", 0, 0, 0], ["Mn", "18h", 0.1616, 0.8384, 0.7426]], "relaxed_in": "r²SCAN", "starting_structure": "a guess, made by putting other elements into another crystal's structure, and relaxing or resizing it with learned potentials"}, "ground_state": {"method": "r²SCAN", "program": "dft", "energy_above_hull_meV_per_atom": 101, "magnetic_order": "antiferromagnetic"}, "notes_on_the_results": {"notes": ["With 2% less and more volume (steps of 0.02 in ln V), and the shape and atoms relaxed, in the same magnetic order, the pressure changes by +3.82 and −3.53 GPa, which is a bulk modulus of 184 GPa. Each 1% of volume changes a by 0.37% and c by 0.27%.", "The integral of the spin density's size, which is 1.53 μB per atom, changes by −5.59% when squeezed and by +5.14% when stretched, so d ln m/d ln V is 2.68.", "The remaining notes are on the crystal's structure and ground state.", "In its magnetic order, a distortion strains the crystal by up to 0.5% and shifts atoms by up to 0.05 Å, which is averaged out in the structure that is given."]}, "run_times": {"this_property": ["r²SCAN relaxation in a fixed cell, 7 runs (26 atoms, 240 k-points, spin-polarised): from 2.3 min to 3.6 min (both of those: 7 steps) on 16 vCPUs, summing to 21 min."]}}